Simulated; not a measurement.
{"formula": "Ta2O5", "space_group": "C2/c", "property": "point defect", "of": {"defect": "interstitial Cl"}, "method": {"name": "DD-RSH-CAM supercell at one k-point, with the atoms relaxed from where r²SCAN left them after a search in PBEsol, and corrected for its size, with r²SCAN's changes of energy in a larger supercell of 168 atoms", "program": "VASP 6.6.1, with our DFT code for the band gap and the permittivities, and pydefect 0.10.1 for the correction", "known_error": "This sort of defect wasn't checked systematically, but donors' levels deeper than 0.1 eV were 0.4 eV from measured ones on average, and anion vacancies' 0.2 eV; those tests had no larger supercell and no relaxation in the hybrid. This method failed a later check on impurities of many sorts, though it would have passed without the cases in Ge. It missed 6 of 24 measured levels, and we allowed at most a fifth. With each missed one put at a band edge, it was off by 19% of the gap on average, and a guess of mid-gap by 28%. That leaves out 82 more, which it hadn't settled or hadn't been run for. Of the 17 in hosts other than Ge it missed 3, and was off by 14%, against that guess's 25%."}, "notes": ["Charges from +5 to −1 were calculated, in a supercell of 70 atoms whose images lie 9.7 Å apart. There, at one mean-value k-point, away from Γ, VASP relaxed 51 defect structures with PBEsol, and then, with r²SCAN, the best at each charge that the defect held. A relaxation stops, often at its first step in the second functional, once it is predicted to gain under 4 meV more in the first or 8 meV in the second, and that gain is counted. One that runs out of steps may have up to 50 meV left. The size correction (after Kumagai and Oba) uses a static permittivity of 20 to 47 by axis.", "Only its likeliest places were calculated, so a lower one may have been missed. Only the nearest neighbours are listed, so longer bonds may be left out.", "The remaining notes are on the crystal's structure and ground state.", "In a wide-gap oxide of Ti, V, Nb, Ta, Mo or W, the gap in r²SCAN is typically 0 to 15% below the measured edge of absorption, by our tests."], "caution": "Some of these results are doubtful; see the notes after them.", "structure": {"cell": {"a": 12.82, "b": 4.867, "c": 5.534, "beta": 103.83}, "sites": [["Ta", "8f", 0.1403, 0.2463, 0.2653], ["O", "4e", 0, 0.1032, 0.25], ["O", "8f", 0.1103, 0.4452, 0.975], ["O", "8f", 0.2049, 0.0707, 0.6276]], "relaxed_in": "r²SCAN", "starting_structure": "a calculated one from the Open Quantum Materials Database"}, "values": {"host_band_gap_eV": 5.71, "stable_charges": null, "transition_levels": [{"charges": "+5/+3", "above_valence_band_eV": null, "below_conduction_band_eV": null}, {"charges": "+3/+1", "above_valence_band_eV": null, "below_conduction_band_eV": null}, {"charges": "+1/-1", "above_valence_band_eV": 3.46, "below_conduction_band_eV": 2.25}]}, "ground_state": {"method": "r²SCAN", "program": "our DFT code", "energy_above_hull_meV_per_atom": 0, "magnetic_order": "none"}, "notes_on_the_results": {"notes": ["VASP then relaxed the perfect cell and seven of the defect's structures in DD-RSH-CAM, on the same lattice. The perfect cell's atoms moved by up to 0.07 Å, which gained 0.40 eV, and the defect's structures were given the same moves beforehand. The valence-band top is the perfect cell's highest level, moved by r²SCAN's step from its k-point to the true top. The gap of 5.71 eV is DD-RSH-CAM's by our DFT code on r²SCAN's structure, plus the 0.03 eV by which relaxing widened it at the cell's k-point. These values leave out spin–orbit coupling, which narrows the ground state's gap by 0.04 eV. DD-RSH-CAM's share of exact exchange falls from 100% at short range to 20% at long range, which is the inverse of the crystal's electronic permittivity, and is half way between at 0.3 Å. Where a band edge is made of d levels whose shell isn't full, DD-RSH-CAM's gap can be far too wide: by 1 to 3 eV in the monoxides from MnO to NiO (Liu et al., 2020, J. Phys.: Condens. Matter 32, 015502). In our tests it is 0.7 eV too wide in TiO₂, whose shell is empty, and in LiCoO₂, whose cobalt has no moment, it is 6.5 eV where HSE06 gives 4.2.", "The study in r²SCAN has these doubts. At a charge of +3, but for the move of the valence-band top to HSE06's, holes are bound hardly more deeply than in the perfect crystal, if at all, and may lie on the host. So that charge isn't counted. Whether a charge more positive than +1 is stable isn't known, since that turns on an energy that this method can't give. The hybrid started only from its structures, so a level beside a charge of +3 isn't settled here either.", "With r²SCAN, VASP also relaxed the states that are stable or nearly so in a larger supercell, of 168 atoms whose images lie 12.8 Å apart, and corrected them likewise. That changed their energies by +0.69 eV at +5, +0.37 eV at +4, +0.14 eV at +3, +0.03 eV at +2, 0.00 eV at +1, −0.02 eV at 0 and +0.14 eV at −1. DD-RSH-CAM wasn't run in that cell, and its energies at those charges are given the same changes. A still larger cell might move a level by up to as much again, either way.", "As the Fermi level rises through the gap, the defect's charge seems to go from +5 to +3, then +1, then −1. (+5/+3) isn't settled, and came out 2.01 eV above the valence-band top and 3.70 eV below the conduction-band bottom. It takes more than one electron at once (negative U), and there the charge +4 lies 0.76 eV higher. (+3/+1) isn't settled, and came out 2.05 eV above the valence-band top and 3.66 eV below the conduction-band bottom. It takes more than one electron at once (negative U), and there the charge +2 lies 0.52 eV higher. (+1/−1) lies 3.46 eV above the valence-band top and 2.25 eV below the conduction-band bottom. It takes more than one electron at once (negative U), and there the charge 0 lies 0.57 eV higher.", "Counting from the valence-band top, the study from r²SCAN's energies, in HSE06's gap of 4.7 eV, has (+5/+3) at 1.02 eV; (+3/+1) at 1.25 eV; (+1/−1) at 2.72 eV. That puts (+5/+3) 3.67 eV, (+3/+1) 3.44 eV and (+1/−1) 1.97 eV below HSE06's conduction-band bottom. Not all of that study's levels are settled.", "At a charge of −1, it has 9 O at 2.44 to 2.93 Å and 3 Ta at 2.47 to 2.89 Å, and one O atom has moved 1.2 Å away from it. At a charge of +1, it has 1 O at 1.65 Å. At a charge of +3, it has 2 O at 1.55 to 1.57 Å. At a charge of +5, it has 3 O at 1.47 to 1.50 Å.", "The defect's own relaxation in DD-RSH-CAM gained 0.45 eV at +5, 0.38 eV at +4, 0.56 eV at +3, 0.31 eV at +2, 0.21 eV at +1, 0.08 eV at 0 and 0.07 eV at −1.", "At a charge of +5 the correction for the cell's size is 2.3 eV. It takes the charge as a point, and hasn't been tested here at so high a charge, so what rests on that state is less sure than usual. The search stops at a charge of +5, though the defect has more electrons to lose. So a level may be missing where the Fermi level is low.", "This defect has no settled list of stable charges in HSE06 or DD-RSH-CAM, so the functionals aren't compared on those, or on whether it has donor or acceptor levels. The one level that can be compared is (+1/−1): r²SCAN, HSE06 and DD-RSH-CAM put it 58%, 59% and 61% of the way up their gaps, and differ by 3% of the gap. Levels that aren't settled in HSE06 or DD-RSH-CAM are left out of this comparison, and the functionals may differ more on those. These results aren't independent: each hybrid starts from r²SCAN's structures and spins and tries no other charge, and r²SCAN takes HSE06's band edges.", "Across a series of dopants between the atoms in this crystal, r²SCAN, HSE06 and DD-RSH-CAM mostly agree on the trend of the levels that all three give as values. Among 7 dopants, 13 pairs of those levels have the same charges and lie at least 5% of the gap apart in some functional, and all three put 11 of these pairs in the same order. That leaves out any level that one of them doesn't settle, on which they may agree less. On whether a dopant can turn positive, negative, both or neither anywhere in the gap, they agree for 6 of the 6 whose stable charges all three give."]}, "run_times": {"this_property": ["Our DFT code, r²SCAN DFPT permittivity and Born charges with their ground state (14 atoms, 60 k-points, further k-points of its own for the field's response): 9 s on 16 vCPUs (Intel Xeon).", "Our DFT code, RPA@r²SCAN dielectric matrix at one q-point with its ground state (14 atoms, 6 k-points, 699 empty bands, 150 eV screening cutoff): 12 s on 16 vCPUs (AMD EPYC).", "Our DFT code, DD-RSH-CAM single point (14 atoms, 36 k-points): 28 s on 16 vCPUs (AMD EPYC).", "Our DFT code, DD-RSH-CAM's screened stand-in single point with band energies (14 atoms, 36 k-points, bands at 7 k-points): 66 s on 16 vCPUs (AMD EPYC).", "Our DFT code, r²SCAN single point (14 atoms, 60 k-points): 4 s on 4 vCPUs (AMD EPYC).", "Our DFT code, HSE06 single point with band energies (14 atoms, 36 k-points, bands at 7 k-points): 61 s on 16 vCPUs (AMD EPYC).", "Our DFT code, r²SCAN single point with band energies (14 atoms, 120 k-points, bands at 4 k-points): 8 s on 4 vCPUs (AMD EPYC).", "Our DFT code, r²SCAN DFPT Γ-point phonons, permittivity and Born charges with their ground state (14 atoms, 60 k-points, further k-points of its own for the field's response): 23 s on 16 vCPUs (AMD EPYC).", "pydefect, finite-size charge corrections, 67 runs: 2 to 4 s each on 4 vCPUs, summing to 3.1 min.", "Its runs, timed or not, include those on the perfect crystal, and the semilocal search for the defect's structures."]}}